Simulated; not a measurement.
{"formula": "Y4AgGa3", "space_group": "P4/mmm", "property": "orbital make-up of the electronic states", "method": {"name": "r²SCAN, with Löwdin's projections of the states", "program": "our DFT code", "known_error": "In our tests on 61 crystals, our DFT code and VASP agreed within 0.05 eV on a centre and 1 point on a share nine times in ten, but another choice of orbitals often changes a share by 10 to 60% of itself, and typically moves a centre by 0.1 eV, or by 0.3 for an early metal's d and 0.7 for a metal's p."}, "notes": ["Our DFT code projects the states on free atoms' orbitals, made orthogonal by Löwdin's method, and our own script averages over energy, so counts and shares are approximate.", "A shell's centre is the mean energy of the middle 80% of its filled states, over all its element's atoms, and its marks are the means around their 10% and 90% points. Its count includes its share of the bonds, so a formally empty shell has one too.", "Energies are from the Fermi level, and states are counted down to −12 eV, or −17 for Y 4d, Ga 4s and Ga 4p. A shell may have gaps between its marks, so its centre is a mean and needn't be a level. Weight in a distant band can pull a mark far out, and the centre too.", "Densities of states are of both spins, and are converged to about 5%, except beside narrow peaks and in dips. Those at the Fermi level are averaged over about 0.1 eV, so beside a steep edge they take in its tail.", "The rest of the states lies in shells that aren't named, such as most elements' outer s, or in no orbital, as between the atoms. Most metals' empty p shells aren't projected on, so their neighbours' counts and shares take in part of that weight.", "The d shell of Y is wide enough to take in part of the neighbours' states, so its weight in the filled states and at the Fermi level can be too high."], "values": {"filled_shells": {"Y 4d": {"electrons_per_atom": 2.1, "centre_eV": -2.15, "lower_mark_eV": -6.0, "upper_mark_eV": -0.3}, "Ag 4d": {"electrons_per_atom": 9.7, "centre_eV": -5.27, "lower_mark_eV": -5.4, "upper_mark_eV": -4.9}, "Ga 4s": {"electrons_per_atom": 1.2, "centre_eV": -6.39, "lower_mark_eV": -7.6, "upper_mark_eV": -3.7}, "Ga 4p": {"electrons_per_atom": 2.3, "centre_eV": -1.98, "lower_mark_eV": -4.7, "upper_mark_eV": -0.6}}, "states_at_the_fermi_level_per_eV_per_atom": 0.51, "mean_states_per_eV_per_atom_in_ranges_from_the_fermi_level": {"−1.5 to 0 eV": 0.57, "−0.3 to 0 eV": 0.5, "0 to 0.3 eV": 0.57, "0 to 1.5 eV": 0.85}, "shares_at_the_fermi_level_percent": {"Y 4d": 76, "Ga 4p": 13, "Ag 4d": 2, "Ga 4s": 2, "the rest": 7}, "states_at_the_fermi_level_per_eV_per_atom_of_its_element": {"Y 4d": 0.77, "Ag 4d": 0.065, "Ga 4s": 0.021, "Ga 4p": 0.18}}, "structure": {"cell": {"a": 5.047, "c": 7.248}, "sites": [["Y", "4i", 0, 0.5, 0.2524], ["Ag", "1a", 0, 0, 0], ["Ga", "1b", 0, 0, 0.5], ["Ga", "1c", 0.5, 0.5, 0], ["Ga", "1d", 0.5, 0.5, 0.5]], "relaxed_in": "r²SCAN", "starting_structure": "a calculated one from the Alexandria database"}, "ground_state": {"method": "r²SCAN", "program": "our DFT code", "energy_above_hull_meV_per_atom": 69, "magnetic_order": "none"}, "notes_on_the_results": {"notes": ["Within 1.5 eV of the Fermi level the density of states, per eV and atom and averaged over about 0.1 eV, is highest (1.54) at +1.05 eV. Within 1.5 eV of the Fermi level it is lowest (0.37) at +0.55 eV."]}, "run_times": {"this_property": ["Our DFT code, r²SCAN single point with density of states (8 atoms, 245 k-points, 1,521-point k-mesh for the density of states): 11 s on 16 vCPUs (AMD EPYC)."]}}